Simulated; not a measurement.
{"formula": "PbBiBr5", "space_group": "P2_1/m", "property": "orbital make-up of the electronic states", "method": {"name": "r²SCAN+rVV10, with Löwdin's projections of the states", "program": "our DFT code", "known_error": "In our tests on 61 crystals, our DFT code and VASP agreed within 0.05 eV on a centre and 1 point on a share nine times in ten, but another choice of orbitals often changes a share by 10 to 60% of itself, and typically moves a centre by 0.1 eV, or by 0.3 for an early metal's d and 0.7 for a metal's p."}, "notes": ["Our DFT code projects the states on free atoms' orbitals, made orthogonal by Löwdin's method, and our own script averages over energy, so counts and shares are approximate.", "A shell's centre is the mean energy of the middle 80% of its filled states, over all its element's atoms, and its marks are the means around their 10% and 90% points. Its count includes its share of the bonds, so a formally empty shell has one too.", "Energies are from the valence-band top, and states are counted down to −17 eV. A shell may have gaps between its marks, so its centre is a mean and needn't be a level. Weight in a distant band can pull a mark far out, and the centre too.", "The shares of the highest filled and the lowest empty state are means over any states that are degenerate with them. Those within 0.3 eV can differ, since a flatter band nearby can outweigh that state.", "The rest of the states lies in shells that aren't named, such as most elements' outer s, or in no orbital, as between the atoms.", "These states are calculated without spin–orbit coupling, which would split Bi 6p, Br 4p and Pb 6p.", "The remaining notes are on the crystal's structure and ground state.", "Without spin–orbit coupling, the gap in r²SCAN+rVV10 of a compound of Pb, Bi or Po can be far wider than the real one, as it is in PbTe and Bi₂Te₃.", "With spin–orbit coupling a gap in r²SCAN+rVV10 is usually too narrow, so it needn't be nearer the real one than the gap without."], "values": {"filled_shells": {"Pb 6s": {"electrons_per_atom": 2.0, "centre_eV": -6.17, "lower_mark_eV": -7.1, "upper_mark_eV": -0.5}, "Pb 6p": {"electrons_per_atom": 1.4, "centre_eV": null, "lower_mark_eV": null, "upper_mark_eV": -1.1}, "Bi 6s": {"electrons_per_atom": 2.0, "centre_eV": -9.57, "lower_mark_eV": -12.3, "upper_mark_eV": -3.7}, "Bi 6p": {"electrons_per_atom": 2.0, "centre_eV": null, "lower_mark_eV": null, "upper_mark_eV": -2.1}, "Br 4p": {"electrons_per_atom": 5.4, "centre_eV": -1.43, "lower_mark_eV": -3.3, "upper_mark_eV": -0.3}}, "shares_within_0.3_eV_of_the_valence_band_top_percent": {"Br 4p": 90, "Pb 6s": 8, "Bi 6s": 1, "the rest": 1}, "shares_within_0.3_eV_of_the_conduction_band_bottom_percent": {"Bi 6p": 60, "Br 4p": 19, "Pb 6p": 9, "the rest": 12}, "shares_of_the_highest_filled_state_percent": {"Br 4p": 84, "Pb 6s": 14, "Pb 6p": 1, "the rest": 1}, "shares_of_the_lowest_empty_state_percent": {"Bi 6p": 60, "Pb 6p": 13, "Br 4p": 12, "the rest": 15}}, "structure": {"cell": {"a": 7.855, "b": 4.276, "c": 13.462, "beta": 89.2}, "sites": [["Pb", "2e", 0.0672, 0.25, 0.1458], ["Bi", "2e", 0.5835, 0.25, 0.6534], ["Br", "2e", 0.168, 0.25, 0.9302], ["Br", "2e", 0.3054, 0.25, 0.4874], ["Br", "2e", 0.6471, 0.25, 0.2853], ["Br", "2e", 0.638, 0.25, 0.8666], ["Br", "2e", 0.9477, 0.25, 0.6722]], "relaxed_in": "r²SCAN+rVV10", "starting_structure": "a calculated one from the Alexandria database"}, "ground_state": {"method": "r²SCAN+rVV10", "program": "our DFT code", "energy_above_hull_meV_per_atom": 37, "magnetic_order": "none"}, "notes_on_the_results": {"notes": ["Part of Pb 6p lies far down, among the s bands, which pull its lower mark down to −13.7 eV, and can pull its centre too, which comes out at −3.42 eV, so neither is given as a value.", "Part of Bi 6p lies far down, among the s bands, which pull its lower mark down to −12.1 eV, and can pull its centre too, which comes out at −3.89 eV, so neither is given as a value."]}, "run_times": {"this_property": ["Our DFT code, r²SCAN+rVV10 single point with density of states (14 atoms, 72 k-points, 455-point k-mesh for the density of states): 65 s on 16 vCPUs (Intel Xeon)."]}}